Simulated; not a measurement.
{"series": "CF3C(O)CC(CF3)O* → CF2C(O)CC(CF3)O* + F*, on the clean faces of conductors", "what_changes": "the face", "about": "These values are gathered from the members' own records, and the series may have further members that aren't given here. A pair of members is compared in the methods that have both. The methods disagree on it if two put it in opposite orders, each by more than any stated margin, and it's otherwise too close to tell if one is within that margin. Signs are counted likewise. A percentage is null where the mean size is within the margin. Agreement between methods doesn't show that they're right.", "quantities": [{"quantity": "the reaction's energy, in eV", "methods_and_checks": ["Plane-wave PAW DFT. rev-vdW-DF2 made the structures and vibrations, from starts that learned potentials proposed, and r²SCAN+rVV10, optB88-vdW and RPBE are single points on those structures. optB88-vdW is close kin to rev-vdW-DF2, so their agreement shows little, and RPBE has no dispersion, so it binds large fragments too weakly. A star marks what is adsorbed. Each fragment is alone in its cell on a clean face, where a film that grows is crowded and rough. Energies are electronic, with no zero-point energy unless they say so. Against 9 binding energies of H, O and small molecules on Ru, Rh and Ir, derived from measurements, the mean absolute error was 0.33 eV (29% of the mean size) in rev-vdW-DF2, 0.49 (43%) in r²SCAN+rVV10, 0.33 (29%) in optB88-vdW and 0.29 (25%) in RPBE. In rev-vdW-DF2, all of them were too strong. RPBE's error is mostly that of NH₃ and two alkanes, which it binds too weakly or not at all. In rev-vdW-DF2, 7 differences between them of over 0.2 eV (0.61 on average) were 25% off, and 100% had the right sign. So rev-vdW-DF2 missed our pass mark (0.2 eV and 25%, with differences under 50% off and 85% right in sign). Trends between faces are barely tested. No measured case had a halogen, a precursor or a large ligand, or was on Mo or a compound."], "members": [{"member": "Cu(111)", "rev-vdW-DF2": 0.59, "r²SCAN+rVV10": 0.36, "optB88-vdW": 0.58, "RPBE": 0.94}, {"member": "Ir(211)", "rev-vdW-DF2": -0.31, "r²SCAN+rVV10": -0.38, "optB88-vdW": -0.35, "RPBE": -0.15}, {"member": "Rh(100)", "rev-vdW-DF2": 0.01, "r²SCAN+rVV10": -0.07, "optB88-vdW": -0.03, "RPBE": 0.15}, {"member": "Rh(211)", "rev-vdW-DF2": -0.87, "r²SCAN+rVV10": -0.89, "optB88-vdW": -0.95, "RPBE": -1.05}, {"member": "η₂-CuAl(001)", "rev-vdW-DF2": -1.92, "r²SCAN+rVV10": -1.93, "optB88-vdW": -2.02, "RPBE": -1.73}, {"member": "θ-CuAl₂(001)", "rev-vdW-DF2": -1.61, "r²SCAN+rVV10": -1.52, "optB88-vdW": -1.75, "RPBE": -1.48}, {"member": "θ-CuAl₂(101)", "rev-vdW-DF2": -1.38, "r²SCAN+rVV10": -1.33, "optB88-vdW": -1.4, "RPBE": -1.83}], "agreement": {"margin": 0.05, "all methods but RPBE": {"on_each_member's_sign": {"agree": 6, "disagree": 0, "too_close_to_tell": 1}, "on_each_pair's_order": {"agree": 21, "disagree": 0}}, "all methods": {"on_each_member's_sign": {"agree": 6, "disagree": 1}, "on_each_pair's_order": {"agree": 19, "disagree": 2}}, "r²SCAN+rVV10 against rev-vdW-DF2": {"on_each_member's_sign": {"agree": 6, "disagree": 0, "too_close_to_tell": 1}, "on_each_pair's_order": {"agree": 21, "disagree": 0}, "mean_difference": -0.0386, "mean_absolute_difference_as_percent_of_the_mean_size": 8.2, "mean_absolute_difference_in_changes_between_members_as_percent_of_their_mean_size": 10.8}, "optB88-vdW against rev-vdW-DF2": {"on_each_member's_sign": {"agree": 6, "disagree": 0, "too_close_to_tell": 1}, "on_each_pair's_order": {"agree": 21, "disagree": 0}, "mean_difference": -0.0614, "mean_absolute_difference_as_percent_of_the_mean_size": 6.4, "mean_absolute_difference_in_changes_between_members_as_percent_of_their_mean_size": 5.0}, "RPBE against rev-vdW-DF2": {"on_each_member's_sign": {"agree": 6, "disagree": 0, "too_close_to_tell": 1}, "on_each_pair's_order": {"agree": 19, "disagree": 2}, "mean_difference": 0.0486, "mean_absolute_difference_as_percent_of_the_mean_size": 23.9, "mean_absolute_difference_in_changes_between_members_as_percent_of_their_mean_size": 26.8}}}, {"quantity": "the barrier, as the rise from the reactants to the highest of them, the top and the products, in eV", "methods_and_checks": ["Plane-wave PAW DFT. rev-vdW-DF2 made the structures and vibrations, from starts that learned potentials proposed, and r²SCAN+rVV10, optB88-vdW and RPBE are single points on those structures. optB88-vdW is close kin to rev-vdW-DF2, so their agreement shows little, and RPBE has no dispersion, so it binds large fragments too weakly. A star marks what is adsorbed. Each fragment is alone in its cell on a clean face, where a film that grows is crowded and rough. Energies are electronic, with no zero-point energy unless they say so. Against 15 barriers of small molecules on Ru, Rh, Ir and NiAl, derived from measurements (three are those of functionals that match molecular beams, one of them RPBE), the mean absolute error was 0.41 eV (46% of the mean size) in rev-vdW-DF2, 0.50 (55%) in r²SCAN+rVV10, 0.35 (39%) in optB88-vdW and 0.16 (18%) in RPBE. On average rev-vdW-DF2 put the 7 from the gas 0.56 eV (77%) too low, the 5 splittings on the surface 0.29 eV (31%) too low and the 3 recombinations 0.28 eV (22%) too high. In rev-vdW-DF2, 29 differences between them of over 0.2 eV (0.87 on average) were 58% off, and 86% had the right sign. So rev-vdW-DF2 missed our pass mark (0.2 eV and 25%, with differences under 50% off and 85% right in sign). RPBE met it. Trends between faces are barely tested. No measured case had a halogen, a precursor or a large ligand, or was on Mo or a silicide."], "members": [{"member": "Cu(111)", "rev-vdW-DF2": 0.94, "r²SCAN+rVV10": 0.93, "optB88-vdW": 0.91, "RPBE": 1.16}, {"member": "Ir(211)", "rev-vdW-DF2": 0.87, "r²SCAN+rVV10": 0.91, "optB88-vdW": 0.84, "RPBE": 1.16}, {"member": "Rh(100)", "rev-vdW-DF2": 0.98, "r²SCAN+rVV10": 1.01, "optB88-vdW": 0.95, "RPBE": 1.14}, {"member": "Rh(211)", "rev-vdW-DF2": 0.84, "r²SCAN+rVV10": 1.01, "optB88-vdW": 0.75, "RPBE": 0.85}, {"member": "η₂-CuAl(001)", "rev-vdW-DF2": 0.2, "r²SCAN+rVV10": 0.21, "optB88-vdW": 0.17, "RPBE": 0.38}, {"member": "θ-CuAl₂(001)", "rev-vdW-DF2": 0.03, "r²SCAN+rVV10": 0.02, "optB88-vdW": 0.03, "RPBE": 0.12}, {"member": "θ-CuAl₂(101)", "rev-vdW-DF2": 0.22, "r²SCAN+rVV10": 0.26, "optB88-vdW": 0.2, "RPBE": 0.35}], "agreement": {"margin": 0.05, "all methods but RPBE": {"on_each_member's_sign": {"agree": 6, "disagree": 0, "too_close_to_tell": 1}, "on_each_pair's_order": {"agree": 15, "disagree": 2, "too_close_to_tell": 4}}, "all methods": {"on_each_member's_sign": {"agree": 6, "disagree": 0, "too_close_to_tell": 1}, "on_each_pair's_order": {"agree": 14, "disagree": 2, "too_close_to_tell": 5}}, "r²SCAN+rVV10 against rev-vdW-DF2": {"on_each_member's_sign": {"agree": 6, "disagree": 0, "too_close_to_tell": 1}, "on_each_pair's_order": {"agree": 15, "disagree": 1, "too_close_to_tell": 5}, "mean_difference": 0.0386, "mean_absolute_difference_as_percent_of_the_mean_size": 7.6, "mean_absolute_difference_in_changes_between_members_as_percent_of_their_mean_size": 13.5}, "optB88-vdW against rev-vdW-DF2": {"on_each_member's_sign": {"agree": 6, "disagree": 0, "too_close_to_tell": 1}, "on_each_pair's_order": {"agree": 18, "disagree": 0, "too_close_to_tell": 3}, "mean_difference": -0.0329, "mean_absolute_difference_as_percent_of_the_mean_size": 5.6, "mean_absolute_difference_in_changes_between_members_as_percent_of_their_mean_size": 5.8}, "RPBE against rev-vdW-DF2": {"on_each_member's_sign": {"agree": 6, "disagree": 0, "too_close_to_tell": 1}, "on_each_pair's_order": {"agree": 16, "disagree": 0, "too_close_to_tell": 5}, "mean_difference": 0.154, "mean_absolute_difference_as_percent_of_the_mean_size": 26.5, "mean_absolute_difference_in_changes_between_members_as_percent_of_their_mean_size": 23.1}}}]}